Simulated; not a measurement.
{"formula": "Fe3Co4Ga", "space_group": "P4/mmm", "property": "orbital make-up of the electronic states", "method": {"name": "r²SCAN, with Löwdin's projections of the states", "program": "our DFT code", "known_error": "In our tests on 61 crystals, our DFT code and VASP agreed within 0.05 eV on a centre and 1 point on a share nine times in ten, but another choice of orbitals often changes a share by 10 to 60% of itself, and typically moves a centre by 0.1 eV, or by 0.3 for an early metal's d and 0.7 for a metal's p."}, "notes": ["Our DFT code projects the states on free atoms' orbitals, made orthogonal by Löwdin's method, and our own script averages over energy, so counts and shares are approximate.", "A shell's centre is the mean energy of the middle 80% of its filled states, over all its element's atoms, and its marks are the means around their 10% and 90% points. Its count includes its share of the bonds, so a formally empty shell has one too.", "Energies are from the Fermi level, and states are counted down to −12 eV, or −17 for Ga 4s and Ga 4p. A shell may have gaps between its marks, so its centre is a mean and needn't be a level. Weight in a distant band can pull a mark far out, and the centre too.", "Densities of states are of both spins, and are converged to about 5%, except beside narrow peaks and in dips. Those at the Fermi level are averaged over about 0.1 eV, so beside a steep edge they take in its tail.", "The rest of the states lies in shells that aren't named, such as most elements' outer s, or in no orbital, as between the atoms. Most metals' empty p shells aren't projected on, so their neighbours' counts and shares take in part of that weight.", "The remaining notes are on the crystal's structure and ground state.", "r²SCAN can give a metal moments that are too large, or that the real one lacks, and can choose the wrong order."], "values": {"filled_shells": {"Fe 3d": {"electrons_per_atom": 6.6, "centre_eV": -3.34, "lower_mark_eV": -5.3, "upper_mark_eV": -1.6}, "Co 3d": {"electrons_per_atom": 7.8, "centre_eV": -2.51, "lower_mark_eV": -4.6, "upper_mark_eV": -1.0}, "Ga 4s": {"electrons_per_atom": 1.3, "centre_eV": -7.8, "lower_mark_eV": -9.8, "upper_mark_eV": -3.1}, "Ga 4p": {"electrons_per_atom": 2.9, "centre_eV": -4.14, "lower_mark_eV": -6.9, "upper_mark_eV": -1.3}}, "states_at_the_fermi_level_per_eV_per_atom": 0.17, "mean_states_per_eV_per_atom_in_ranges_from_the_fermi_level": {"−1.5 to 0 eV": 0.76, "−0.3 to 0 eV": 0.17, "0 to 0.3 eV": 0.19, "0 to 1.5 eV": 0.76}, "shares_at_the_fermi_level_percent": {"Co 3d": 28, "Fe 3d": 20, "Ga 4p": 15, "Ga 4s": 3, "the rest": 34}, "states_at_the_fermi_level_per_eV_per_atom_of_its_element": {"Fe 3d": 0.09, "Co 3d": 0.097, "Ga 4s": 0.046, "Ga 4p": 0.21}}, "structure": {"cell": {"a": 4.016, "c": 5.69}, "sites": [["Fe", "1a", 0, 0, 0], ["Fe", "1b", 0, 0, 0.5], ["Fe", "1c", 0.5, 0.5, 0], ["Co", "4i", 0, 0.5, 0.2435], ["Ga", "1d", 0.5, 0.5, 0.5]], "relaxed_in": "r²SCAN", "starting_structure": "a calculated one from the Alexandria database"}, "ground_state": {"method": "r²SCAN", "program": "our DFT code", "energy_above_hull_meV_per_atom": 0, "magnetic_order": "ferromagnetic"}, "notes_on_the_results": {"notes": ["Within 1.5 eV of the Fermi level the density of states, per eV and atom and averaged over about 0.1 eV, is highest (1.90) at the lower end of that range. Within 1.5 eV of the Fermi level it is lowest (0.16) at −0.15 eV."]}, "run_times": {"this_property": ["Our DFT code, r²SCAN single point with density of states (8 atoms, 486 k-points, 3,072-point k-mesh for the density of states, spin-polarised): 30 s on 16 vCPUs (AMD EPYC)."]}}